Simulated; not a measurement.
{"formula": "In2SbAs", "space_group": "P-4m2", "property": "dilute substitutional solute", "of": {"solute": "Pt"}, "method": {"name": "r²SCAN+rVV10 supercell, relaxed in a fixed cell and corrected for its strain", "program": "dft", "known_error": "In pure non-magnetic metals, plain r²SCAN missed 22 measured heats of solution by 0.13 eV on average and up to 0.5, 32 changes of volume by 0.6 Å³ and up to 3.8, with transition metals' the worst, and 18 bindings with a vacancy by 0.07 eV and up to 0.2, and all three heats at saturation were 0.3 to 0.7 eV too high; no compound was checked."}, "notes": ["One atom of Pt took the place of one of Sb or As or In in a supercell of 48 atoms that repeats every 11.8 Å, and the atoms were relaxed in the fixed cell. Each of three unlike sites was calculated.", "No site between the atoms was calculated. Each relaxation kept its starting symmetry, so a lower form with less would have been missed. Zero-point motion and the entropy of vibrations are left out.", "The values leave out spin–orbit coupling."], "caution": "Some of these results are doubtful; see the notes after them.", "values": {"replaces": "Sb", "heat_of_solution_from_its_element_eV": 0.74, "chemical_potential_of_the_replaced_atom_for_that_heat_from_its_element_eV": -0.4, "heat_of_solution_at_saturation_eV": 2.26, "change_of_volume_Å3_per_solute_atom": -17.1}, "structure": {"cell": {"a": 4.456, "c": 6.309}, "sites": [["In", "2g", 0, 0.5, 0.2669], ["Sb", "1a", 0, 0, 0], ["As", "1c", 0.5, 0.5, 0.5]], "relaxed_in": "r²SCAN+rVV10", "starting_structure": "an ordered model of a disordered alloy, made by putting other elements into a structure from the Materials Project or the Crystallography Open Database and relaxing it with the learned potential PET-OMat"}, "ground_state": {"method": "r²SCAN+rVV10", "program": "dft", "energy_above_hull_meV_per_atom": 23, "magnetic_order": "none"}, "notes_on_the_results": {"notes": ["Its heat of solution on Sb is 0.74 eV, counted from fcc Pt (space group Fm-3m). That is for the growth of the host that favours the solute most, with a chemical potential, counted from the element at 0 K, of −0.40 eV for Sb, in equilibrium with elemental In and solid InAs from the Materials Project. It would be 0.85 eV on As and 0.92 eV on In, in the growth that favours each. So those differences aren't site preferences. In a growth in which the host is poorest in Sb, the Pt prefers the site of Sb to that of As by 0.12 eV. In a growth in which the host is poorest in As, the Pt prefers the site of Sb to that of As by 0.12 eV. In a growth in which the host is poorest in In, the Pt prefers the site of In to that of Sb by 0.22 eV. At saturation the heat on Sb is 2.26 eV, with chemical potentials, counted from the elements at 0 K, of −1.28 eV for Pt and −0.16 eV for Sb, in equilibrium with solid InAs from the Materials Project, solid PtIn₂ from the Materials Project and solid PtSb₂ from the Materials Project. The higher that is, the less dissolves. The host lies 23 meV per atom above its competing phases, which set the chemical potentials. Its own atoms' are on average that much higher, and one element's may be several times that, which would shift the heats.", "Relaxing moves the nearest atoms: 4 In by 0.17 Å inwards on average. By the cell's stress and the host's bulk modulus, each atom of Pt would shrink the crystal by 17.1 Å³, or 54% of a mean atom's volume. For the fixed cell's strain, 0.02 eV has been taken off its energy there. The Pt has next to no moment.", "Only the neutral solute was calculated. The host's bands only touch or overlap slightly, so the real crystal may have a gap, and a charged solute may then cost less.", "The remaining notes are on the crystal's structure and ground state.", "Another structure of this formula, one from Alexandria in space group I-42d, lies 13 meV per atom below the crystal.", "The ground state's bands, in r²SCAN+rVV10, touch or overlap only slightly, and that functional can close a real gap."]}, "run_times": {"this_property": ["Choice of a supercell: 4 s on 16 vCPUs (Intel Xeon).", "r²SCAN+rVV10 single point, 9 runs: from 15 s (4 atoms, 1,344 k-points) to 4.8 min (48 atoms, 112 k-points) on 16 vCPUs (AMD EPYC), summing to 19 min.", "r²SCAN+rVV10 relaxation in a fixed cell, 6 runs (48 atoms, 12 k-points): from 52 s (5 steps) to 90 s (7 steps) on 16 vCPUs (AMD EPYC), summing to 6.4 min.", "Together these used 6.8 vCPU-hours.", "Its runs, timed or not, include those on the perfect crystal, but not any shared ones behind its elements' energies and its competing phases."]}}